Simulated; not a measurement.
{"formula": "LaYZn2As2O2", "space_group": "P4mm", "property": "Seebeck coefficient against doping and temperature", "of": {"carriers": "holes"}, "method": {"name": "Boltzmann equation at a constant relaxation time, on r²SCAN's bands with spin–orbit coupling", "program": "The DFT code and BoltzTraP2 26.3.1", "known_error": "In our only tests with gaps over 1 eV in r²SCAN, on three oxides and TiCoSb, whose gaps reach 2.2 eV, it fell short of all 14 measured coefficients, typically by a third. Our checks add no k-points between the lines that a note describes, so a value can occasionally be off by several times what they show, above all where many bands cross near an edge, as in a supercell."}, "notes": ["Each mass is that of one parabolic band with as many holes and the same conductivity or Seebeck coefficient.", "The values without an axis are for grains of all orientations side by side.", "While one sign of carrier conducts, the coefficient depends on how the relaxation time changes with energy, and not on its length. The second set of values has scattering in proportion to the density of states, which in doped crystals missed measurements by more, nearly always falling short, and sometimes had the wrong sign.", "Doping only moves the Fermi level in the static crystal's bands, which is crude at 10²¹ per cm³. Phonon drag and polarons are left out, and whether the crystal can be so doped or so heated isn't calculated.", "The remaining notes are on the crystal's structure and ground state.", "The gap in r²SCAN is typically 20 to 30% too narrow, by our tests."], "caution": "Some of these results are doubtful; see the notes after them.", "structure": {"cell": {"a": 4.014, "c": 9.005}, "sites": [["La", "1a", 0, 0, 0], ["Y", "1b", 0.5, 0.5, 0.2555], ["Zn", "2c", 0.5, 0, 0.6294], ["As", "1a", 0, 0, 0.456], ["As", "1b", 0.5, 0.5, 0.8042], ["O", "2c", 0.5, 0, 0.1415]], "relaxed_in": "r²SCAN", "starting_structure": "a calculated one from the Open Quantum Materials Database"}, "values": {"net_doping_per_cm3": [1e+18, 1e+19, 1e+20, 1e+21], "seebeck_coefficient_microvolt_per_K": {"300 K": [465, 281, 150, 49], "600 K": [617, 421, 240, 90], "900 K": [663, 486, 293, 120]}, "seebeck_coefficient_with_scattering_by_density_of_states_microvolt_per_K": {"300 K": [354, 168, 58, 33], "600 K": [493, 299, 140, 64], "900 K": [501, 385, 207, 90]}, "seebeck_coefficient_by_axis_microvolt_per_K": {"a": {"300 K": [465, 282, 151, 51], "600 K": [620, 424, 243, 92], "900 K": [667, 489, 296, 122]}, "c": {"300 K": [458, 272, 128, 6], "600 K": [576, 380, 194, 22], "900 K": [602, 426, 232, 47]}}, "conductivity_over_relaxation_time_1e18_per_ohm_m_s": {"300 K": [0.056, 0.55, 5.0, 44], "600 K": [0.049, 0.49, 4.7, 43], "900 K": [0.047, 0.46, 4.5, 41]}, "conductivity_over_relaxation_time_by_axis_1e18_per_ohm_m_s": {"a": {"300 K": [0.077, 0.75, 6.9, 63], "600 K": [0.069, 0.68, 6.7, 62], "900 K": [0.066, 0.65, 6.4, 60]}, "c": {"300 K": [0.014, 0.14, 1.2, 5.2], "600 K": [0.01, 0.1, 0.92, 4.4], "900 K": [0.0078, 0.076, 0.7, 3.8]}}, "undoped_seebeck_coefficient_microvolt_per_K": {"600 K": -261, "900 K": -153}, "undoped_seebeck_coefficient_with_scattering_by_density_of_states_microvolt_per_K": {"600 K": -735, "900 K": -511}, "undoped_seebeck_coefficient_by_axis_microvolt_per_K": {"a": {"600 K": -264, "900 K": -148}, "c": {"600 K": -221, "900 K": -231}}, "undoped_conductivity_over_relaxation_time_1e18_per_ohm_m_s": {"600 K": 0.00017, "900 K": 0.011}, "undoped_conductivity_over_relaxation_time_by_axis_1e18_per_ohm_m_s": {"a": {"600 K": 0.00024, "900 K": 0.015}, "c": {"600 K": 3.4e-05, "900 K": 0.0019}}, "undoped_carriers_of_each_sign_per_cm3": {"600 K": 1200000000000000.0, "900 K": 8.3e+16}, "fermi_level_below_the_valence_band_top_eV": {"300 K": [-0.06, 0.0, 0.09, 0.27], "600 K": [-0.21, -0.09, 0.05, 0.26], "900 K": [-0.38, -0.2, -0.02, 0.24]}, "conductivity_mass_in_electron_masses": {"300 K": [0.5, 0.52, 0.57, 0.64], "600 K": [0.57, 0.58, 0.59, 0.66], "900 K": [0.61, 0.62, 0.62, 0.68]}, "seebeck_mass_in_electron_masses": {"300 K": [0.8, 0.87, 1.3, 1.7], "600 K": [1.3, 1.3, 1.4, 1.6], "900 K": [1.5, 1.5, 1.5, 1.5]}, "highest_power_factor_over_relaxation_time_1e10_W_per_m_K2_s": {"300 K": 14, "600 K": 39, "900 K": 62}, "doping_at_that_power_factor_per_cm3": {"300 K": 3e+20, "600 K": 5e+20, "900 K": 6e+20}, "seebeck_coefficient_at_that_power_factor_microvolt_per_K": {"300 K": 95, "600 K": 131, "900 K": 152}, "with_a_coefficient_of_at_least_100_microvolt_per_K": {"highest_power_factor_over_relaxation_time_1e10_W_per_m_K2_s": {"300 K": 14}, "doping_at_that_power_factor_per_cm3": {"300 K": 3e+20}, "seebeck_coefficient_at_that_power_factor_microvolt_per_K": {"300 K": 100}}, "gap_of_these_bands_eV": 1.05}, "ground_state": {"method": "r²SCAN", "program": "dft", "energy_above_hull_meV_per_atom": 10, "magnetic_order": "none"}, "notes_on_the_results": {"notes": ["The undoped crystal's own electrons and holes change the coefficient by 10 μV/K or more up to 10¹⁸ per cm³ at 900 K, and the second set's often at heavier doping and lower temperature too. Those values hang on the gap, and on giving electrons and holes the same relaxation time. r²SCAN usually makes a gap too narrow. HSE06 gives these bands a gap of 1.49 eV.", "The bands have a gap of 1.05 eV, against a gap of 1.14 eV without spin–orbit coupling. r²SCAN puts empty f bands too low and filled ones too high, so these results would be unreliable if the narrow f bands of La lay near a band edge, which this calculation doesn't tell.", "Within 0.3 eV of their top, the valence bands have maxima at Γ (one valley) and at Γ (one valley, 0.16 eV lower).", "The sums count the calculated bands' states within 1.2 eV of the band edges, with BoltzTraP2's limit on the Fermi function's argument (fd._FD_XMAX) set to 60. For the second set, our script finds the mean squared velocity at each energy in bins of 0.005 meV, on up to eight randomly shifted k-meshes.", "BoltzTraP2 interpolated the bands from 660 k-points that symmetry leaves distinct, and misses further points near the edges by about 1 meV. The crystal's lattice planes lie up to 9.0 Å apart, so each k-point near a band edge was put on a line of 16 across the zone, at right angles to those planes. As a check, the sums were repeated with lines of half as many, and with a Fourier series that is smoother from one line to the next, each time with other random shifts. That changes the given tables of Seebeck coefficients and conductivities by 1% or less, with a coefficient's size taken as at least 86 μV/K and at most 500.", "The undoped values hang on the gap, and the coefficient above all on the assumption that electrons and holes have the same relaxation time. At 600 and 900 K they hold only for a perfect crystal, since a real one's defects can outnumber so few carriers. At 300 K so few carriers cross the gap that they aren't given.", "The highest power factor is sought among the dopings of 10¹⁷ to 10²¹ per cm³ that give the coefficient the carriers' own sign, and leave the Fermi level within 0.5 eV of the gap. At 300 K its coefficient is under 100 μV/K in size, so the carriers' own conduction of heat would leave a poor thermoelectric."]}, "run_times": {"this_property": ["r²SCAN+SOC single point with band energies, 3 runs (8 atoms, 64 k-points): from 13 s (bands at 40 k-points) to 25 s (bands at 130 k-points) on 16 vCPUs (AMD EPYC), summing to 58 s.", "r²SCAN+SOC single point with band energies, 2 runs (8 atoms, 64 k-points): 4.5 min (bands at 216 k-points) and 5.3 min (bands at 215 k-points) on 4 vCPUs (Intel Xeon).", "BoltzTraP2, band interpolation and Boltzmann transport, 3 runs (8 atoms, 14 bands): from 25 s to 27 s (both of those: 660 irreducible k-points) on 4 vCPUs (AMD EPYC), summing to 79 s.", "BoltzTraP2, band interpolation and search for valleys (8 atoms, 14 bands, 235 irreducible k-points): 3 s on 4 vCPUs (Intel Xeon).", "Together these used 60 vCPU-minutes."]}}